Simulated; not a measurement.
{"formula": "Rb4SiO4", "space_group": "C2/c", "property": "electric field gradients and quadrupole couplings", "method": {"name": "r²SCAN", "program": "dft", "known_error": "In our tests on 74 crystals, 83 quadrupole couplings of various elements lay typically 10% from the measured ones, and within 25% four times in five, though small ones can be far off."}, "notes": ["The gradients are for atoms at rest. Vzz is the tensor's principal value of largest size. A coupling is the size of eQVzz/h, for the isotope's tabulated quadrupole moment Q (Stone, IAEA, INDC(NDS)-0833, 2021). A site's number counts its element's sites in the structure's order.", "The remaining notes are on the crystal's structure and ground state.", "The gap in r²SCAN is typically 20 to 30% too narrow, by our tests."], "structure": {"cell": {"a": 6.74, "b": 12.029, "c": 9.265, "beta": 106.03}, "sites": [["Rb", "8f", 0.1271, 0.1119, 0.4501], ["Rb", "8f", 0.2041, 0.3615, 0.1358], ["Si", "4e", 0, 0.6338, 0.25], ["O", "8f", 0.0597, 0.2832, 0.6254], ["O", "8f", 0.2014, 0.4445, 0.8326]], "relaxed_in": "r²SCAN", "starting_structure": "a calculated one from the Alexandria database"}, "values": {"sites": {"Rb1": {"Vzz_1e21_V_per_m2": -6.33, "asymmetry": 0.35, "Vzz_axis": "at 20° to its shortest bond (to O)", "isotope": "87Rb", "quadrupole_coupling_size_MHz": 20.4, "highest_NQR_line_MHz": 10.4}, "Rb2": {"Vzz_1e21_V_per_m2": 11.8, "asymmetry": 0.39, "Vzz_axis": "at 70° to its shortest bond (to O)", "isotope": "87Rb", "quadrupole_coupling_size_MHz": 38.1, "highest_NQR_line_MHz": 19.5}, "Si": {"Vzz_1e21_V_per_m2": 0.5, "asymmetry": 0.03}, "O1": {"Vzz_1e21_V_per_m2": 4.32, "asymmetry": 0.12, "isotope": "17O", "quadrupole_coupling_size_MHz": 2.68, "highest_NQR_line_MHz": 0.801}, "O2": {"Vzz_1e21_V_per_m2": 3.88, "asymmetry": 0.22, "isotope": "17O", "quadrupole_coupling_size_MHz": 2.4, "highest_NQR_line_MHz": 0.715}}}, "ground_state": {"method": "r²SCAN", "program": "dft", "energy_above_hull_meV_per_atom": 0, "magnetic_order": "none"}, "run_times": {"this_property": ["r²SCAN single point with electric field gradients (18 atoms, 120 k-points): 11 s on 16 vCPUs (AMD EPYC)."]}}